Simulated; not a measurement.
{"formula": "TlBr", "space_group": "Pm-3m", "property": "sound speeds, the Debye temperature, and rough estimates of the thermal conductivity", "method": {"name": "Christoffel's equation for sound, starting from the crystal as relaxed in revTPSS", "program": "VASP 6.6.1", "run_in": "revTPSS", "by_quantity": ["Debye temperature, longitudinal speed of sound, transverse speed of sound: revTPSS, from the elastic constants"], "in_general": "The elastic constants, from strained cells in the ground state's own method, give the speeds and the Debye temperature. Cahill's model gives the conductivity of a glass, and Slack's formula a rough one for the crystal, with no scattering calculated and the anharmonicity guessed from Poisson's ratio. In our test on 51 measured crystals, with r²SCAN's elastic constants, Slack's was typically off by a factor of 2.6, either way. The ground state's own program gives the stresses. Our own scripts fit the elastic constants to them, and apply the published formulas."}, "values": {"longitudinal_sound_speed_of_a_polycrystal_in_km/s": 2.28, "shear_sound_speed_of_a_polycrystal_in_km/s": 1.24, "Debye_mean_of_the_sound_speeds_in_km/s": 1.38, "highest_sound_speed_in_any_direction_in_km/s": 2.31, "lowest_sound_speed_in_any_direction_in_km/s": 1.21, "acoustic_impedance_of_a_polycrystal_in_MRayl": 17.3, "Debye_temperature_from_the_elastic_constants_in_K": 131, "least_lattice_thermal_conductivity_at_300_K_by_Cahill's_model_in_W/(m_K)": 0.26, "lattice_thermal_conductivity_at_300_K_by_Slack's_formula_in_W/(m_K)": 2.2}, "structure": {"cell": {"a": 3.96}, "sites": [["Tl", "1a", 0, 0, 0], ["Br", "1b", 0.5, 0.5, 0.5]], "relaxed_in": "revTPSS", "starting_structure": "a measured one from the Crystallography Open Database"}, "notes_on_the_results": {"notes": ["Sound, from the elastic constants by VASP's revTPSS: in a polycrystal 2.28 km/s lengthwise and 1.24 in shear, from a bulk modulus of 24.0 GPa, a shear modulus of 11.6 GPa and a density of 7.60 g/cm³. Its acoustic impedance is 17.3 MRayl.", "The three waves' speeds in km/s are 2.31, 1.21 and 1.21 along a. Over all directions they range from 1.21 to 2.31.", "Debye temperature: 131 K, from a mean speed of 1.38 km/s, which is over the single crystal's directions and weights the slowest waves most.", "Cahill's model gives 0.26 W/(m K) at 300 K for the conductivity that its lattice would have as a glass, which is roughly the least that it could have.", "Slack's formula gives 2.2 W/(m K) at 300 K, for 2 atoms in the primitive cell and a Grüneisen parameter of 1.72, which is only guessed from Poisson's ratio, 0.29. No scattering of phonons was calculated."]}, "run_times": {"this_calculation": ["The learned potential PET-OMat, finite-difference Hessian to precondition DFT's relaxation, 2 runs (2 atoms): 1 s each on 4 vCPUs (AMD EPYC).", "VASP, revTPSS relaxation in a fixed cell for the elastic constants, 2 runs (2 atoms, 250 k-points, 1 step): 21 to 23 s each on 4 vCPUs (Intel Xeon).", "Together these used 3.1 vCPU-minutes."]}}